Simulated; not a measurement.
{"material": "amorphous H₃₂N₃₁B₂₂Si₁₅ at 2.492 g/cm³", "nominal_atomic_percent": {"B": 22.0, "H": 32.0, "N": 31.0, "Si": 15.0}, "how_its_cells_were_made": "Learned potentials (NEPs) cooled 6 melts of about 130 atoms (starting temperature 3600 to 3900 K) at 7.8 to 33 K/ps, at the stated density. Of several coolings of each, the amorphous one of lowest energy was annealed by the learned potential PET-MAD. The amorphous ones were 6 from the NEP fitted to PBEsol. VASP, in r²SCAN+rVV10 without spin, then relaxed each glass's atoms at 0 K. Springs hindered gas molecules from forming while it was hot. The density is an input. So fast a quench leaves far more dangling bonds than a real film has, and the composition may really crystallise or unmix.", "cell": "Number 4 of 6. One cell's values scatter about the glass's.", "atoms_in_the_cell": {"B": 29, "H": 42, "N": 41, "Si": 19}, "structure": {"method": "A learned potential's quench, last relaxed in r²SCAN+rVV10 by our DFT code.", "cubic_cell_side_angstrom": 9.917, "positions_angstrom": {"B": [[8.69, 7.86, 1.54], [5.51, 3.19, 2.55], [9.18, 2.42, 2.76], [5.23, 7.82, 9.64], [8.29, 9.89, 3.21], [6.03, 4.41, 7.44], [5.44, 6.43, 1.78], [1.35, 1.04, 0.4], [1.25, 1.92, 4.44], [3.97, 8.64, 1.72], [6.35, 9.54, 5.14], [6.99, 0.57, 7.43], [6.55, 8.87, 1.58], [2.65, 2.44, 5.15], [0.07, 4.06, 8.98], [6.89, 1.77, 4.17], [9.1, 1.74, 8.17], [4.14, 6.64, 7.88], [0.63, 8.34, 6.46], [1.23, 8.65, 1.08], [8.33, 5.01, 6.79], [4.16, 8.64, 4.34], [5.64, 7.25, 5.72], [0.31, 0.62, 2.57], [2.43, 6.56, 6.06], [7.51, 2.72, 6.48], [4.88, 9.17, 7.3], [5.68, 5.47, 4.07], [8.28, 7.57, 5.88]], "H": [[5.95, 7.48, 7.64], [5.85, 5.39, 8.07], [5.04, 4.58, 9.81], [9.0, 9.8, 9.03], [8.28, 4.65, 3.64], [2.39, 1.33, 8.54], [7.53, 2.56, 0.49], [3.06, 7.55, 5.94], [1.63, 7.62, 4.23], [8.19, 6.78, 1.53], [2.45, 8.26, 7.98], [6.88, 0.47, 8.58], [7.06, 4.22, 9.6], [9.28, 3.94, 0.02], [7.78, 8.52, 8.4], [1.47, 9.21, 6.37], [9.16, 3.26, 1.92], [0.78, 8.51, 9.87], [2.38, 4.35, 3.4], [7.76, 6.23, 9.43], [1.06, 2.18, 0.5], [6.41, 3.82, 1.9], [2.41, 5.89, 5.05], [8.63, 8.38, 0.47], [1.44, 2.42, 2.44], [0.89, 5.03, 3.99], [6.32, 7.62, 9.22], [3.04, 8.88, 4.61], [1.88, 3.77, 1.31], [9.59, 5.09, 8.4], [9.67, 6.05, 0.26], [4.84, 5.43, 5.91], [3.71, 8.28, 2.89], [8.57, 2.7, 3.76], [9.79, 7.36, 8.73], [8.05, 4.94, 1.62], [4.54, 7.54, 4.77], [3.84, 9.53, 6.81], [5.18, 2.01, 8.34], [3.26, 0.63, 1.45], [2.96, 0.72, 3.34], [9.74, 5.25, 2.32]], "N": [[1.15, 0.15, 1.5], [5.37, 7.95, 1.3], [9.08, 0.86, 9.31], [4.89, 3.69, 6.87], [0.27, 7.75, 1.98], [6.78, 2.69, 5.26], [3.01, 3.37, 8.9], [8.93, 6.94, 4.37], [5.04, 4.21, 3.78], [5.19, 9.58, 4.19], [1.06, 6.98, 6.65], [7.37, 3.99, 7.23], [5.25, 2.02, 9.36], [5.61, 5.86, 5.42], [4.01, 5.93, 1.91], [2.76, 8.19, 0.83], [9.18, 8.75, 6.24], [0.77, 2.03, 3.09], [4.19, 3.09, 1.77], [2.19, 0.61, 9.23], [6.84, 8.02, 5.23], [9.75, 9.63, 3.79], [3.97, 2.07, 4.84], [8.15, 1.45, 7.0], [5.09, 7.58, 7.08], [9.4, 4.48, 5.95], [4.68, 9.2, 8.93], [6.06, 9.89, 6.62], [0.27, 1.7, 5.48], [4.19, 0.25, 1.56], [7.55, 0.47, 4.49], [6.69, 0.07, 0.77], [8.11, 6.46, 6.88], [8.71, 1.03, 2.22], [5.97, 1.9, 3.07], [3.09, 5.78, 7.29], [2.21, 3.35, 6.23], [7.67, 8.64, 2.54], [6.2, 6.34, 3.1], [4.25, 6.76, 9.25], [0.03, 2.87, 8.04]], "Si": [[6.82, 5.1, 0.83], [9.05, 0.44, 5.49], [5.19, 0.51, 0.13], [1.46, 6.45, 8.23], [9.41, 5.19, 4.4], [0.65, 6.08, 1.42], [1.92, 4.37, 9.84], [7.99, 1.2, 0.68], [5.15, 3.16, 5.25], [0.5, 3.15, 6.44], [7.35, 7.38, 3.68], [3.63, 4.47, 2.66], [4.43, 1.02, 3.42], [8.34, 7.16, 8.43], [4.34, 3.31, 0.06], [2.96, 6.32, 0.53], [2.91, 9.0, 9.15], [3.28, 4.03, 7.36], [0.33, 7.99, 3.7]]}}, "density": {"method": "It's an input.", "g_per_cm3": 2.49}, "pressure": {"method": "The static pressure at that density, in r²SCAN+rVV10 by our DFT code.", "known_error": "It was within 1.5 GPa of VASP's in 19 films. It depends on the quench, and isn't a prediction of a deposited film's stress.", "gpa": 9.7}, "thermal_conductivity": {"method": "Calculated by the harmonic theory of Allen and Feldman, in r²SCAN+rVV10 without spin, by our plane-wave PAW DFT code. That relaxed the cell's atoms again at its volume, to 0.003 eV/Å, and found its force constants by perturbation theory, at 500 eV and the k-point (¼, ¼, ¼). They were interpolated to 4×4×4 wavevectors, with the long-ranged forces of the Born charges. A mode's diffusivity sums its couplings to the others by the heat flux, and we gave that sum's delta function a Gaussian's standard deviation of 2 meV, which is four spacings of the lower half of the modes. The modes have Bose–Einstein statistics, and the structure is frozen at every temperature. Anharmonicity, the long free paths of sound waves, any electrons' heat and a film's interfaces are left out.", "known_error": "It failed its check, and can read far too low. For 17 films of silicon nitride, silicon and carbon at room temperature, it gave a median 0.7 of the measured value, and 0.4 to 1.0 for eight in ten. It told them apart no better than one constant does. Hydrogenated silicon came out at a third of the measured value, and a bulk diamond-like carbon at under a tenth. Three carbon films read 0.8 to 1.5 at room temperature, and 0.4 to 0.9 at 100 K.", "cautions": ["Some of these results are doubtful; see the notes after them."], "at_300_k_w_per_m_k": 1.05, "along_x_y_and_z_at_300_k_w_per_m_k": [1.06, 1.09, 1.0], "by_temperature_w_per_m_k": {"100 K": 0.38, "150 K": 0.598, "200 K": 0.78, "250 K": 0.929, "300 K": 1.05, "400 K": 1.23, "500 K": 1.34, "600 K": 1.42}, "notes_on_the_results": {"cautions": ["In this cell, halving or doubling the Gaussian changes the value at 100 K by 13%."]}}, "dielectric_response": {"method": "Perturbation theory in r²SCAN+rVV10 by our DFT code, on a shifted 2×2×2 mesh, with the ions' part from the harmonic modes at Γ. One soft mode can dominate that part in a cell.", "known_error": "These weren't checked against measurements, and defect levels in a quenched cell's gap can inflate them. In 16 cells the electronic constant was a median 7% above that of a method in VASP, and the static one 11%.", "electronic_dielectric_constant": 4.74, "static_dielectric_constant": 9.0, "mean_born_charges_e": {"B": 1.81, "H": -0.32, "N": -2.29, "Si": 2.87}}, "run_times": ["r²SCAN+rVV10 relaxation, perturbation theory with a field and Allen–Feldman sums in our DFT code (131 atoms): 710 s on 16 vCPUs (AMD EPYC)."]}